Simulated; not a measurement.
{"formula": "MgHgS2", "space_group": "P3m1", "property": "pair of antisites", "of": {"defect": "Hg and Mg on each other's sites", "charge": 0}, "method": {"name": "r²SCAN supercell, relaxed in a fixed cell", "program": "dft", "known_error": "It wasn't checked against measurement; in our tests larger cells changed it by up to 0.52 eV, and may change it by more where the two atoms aren't neighbours or leave their sites."}, "notes": ["Two nearby atoms of unlike elements, from among Hg and Mg, were exchanged in a supercell of 72 atoms that repeats every 12.3 Å, and all atoms were relaxed in the fixed cell.", "Only the neutral defect was calculated, though in a crystal with a gap a charged one may cost less.", "The values leave out spin–orbit coupling."], "caution": "Some of these results are doubtful; see the notes after them.", "structure": {"cell": {"a": 4.108, "c": 6.66}, "sites": [["Mg", "1a", 0, 0, 0], ["Hg", "1b", "1/3", "2/3", 0.4892], ["S", "1a", 0, 0, 0.6309], ["S", "1b", "1/3", "2/3", 0.105]], "relaxed_in": "r²SCAN", "starting_structure": "a calculated one from the Open Quantum Materials Database"}, "values": {"energy_to_exchange_two_nearby_atoms_eV": -0.07}, "ground_state": {"method": "r²SCAN", "program": "dft", "energy_above_hull_meV_per_atom": 40, "magnetic_order": "none"}, "notes_on_the_results": {"notes": ["The cheapest pair is Hg–Mg (4.03 Å), whose exchange takes −0.07 eV. Since that is below zero, the crystal is lower with some atoms exchanged than in this order.", "The mean distance to the atoms that were nearest to each site goes from 2.55 to 2.45 Å with Mg on Hg's site (4 S) and from 2.47 to 2.57 Å with Hg on Mg's site (4 S).", "The crystal's gap in r²SCAN is 1.16 eV, and the swap leaves no level deep in it, and no free electrons or holes.", "A learned potential (PET-OMat) gave DFT its first guesses, and found no other low minimum by pushing the atoms around this pair, leaving aside any in which it goes back. Also relaxed: Hg–Mg (4.15 Å), 0.01 eV higher.", "The remaining notes are on the crystal's structure and ground state.", "Another structure of this formula, one from Alexandria in space group Pna2_1, lies 5 meV per atom below the crystal.", "Without spin–orbit coupling, a narrow gap in r²SCAN of a compound of Sb, Te, Hg or Tl can be too wide as well as too narrow."]}, "run_times": {"this_property": ["The learned potential PET-OMat, relaxations of a supercell with an antisite pair (72 atoms, 2 defect positions): 45 s on 16 vCPUs (AMD EPYC).", "r²SCAN relaxation in a fixed cell, 3 runs (72 atoms, 9 k-points, 4 steps): 16 to 23 s each on 16 vCPUs (AMD EPYC), summing to 62 s.", "r²SCAN single point, 6 runs (72 atoms): from 28 s to 68 s (both of those: 9 k-points, spin-polarised) on 16 vCPUs, summing to 4.7 min.", "r²SCAN single point, 2 runs (4 atoms): 6 s (324 k-points) and 9 s (162 k-points) on 4 vCPUs (Intel Xeon).", "Together these used 1.8 vCPU-hours.", "Its runs, timed or not, include those on the perfect crystal."]}}